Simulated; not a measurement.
{"material": "amorphous Sb₂₁S₇₉", "nominal_atomic_percent": {"S": 79.0, "Sb": 21.0}, "how_its_cells_were_made": "A learned potential (a NEP) cooled 6 melts of about 100 atoms (starting temperature 1200 K) at 0.7 K/ps, under 0.3 GPa, and another, PET-MAD, annealed them. VASP, in r²SCAN+rVV10 without spin, then relaxed each glass's atoms and volume at 0 K. The melts were cooled under a load, which was chosen to bring six trial glasses near their measured densities. So fast a quench leaves more disorder than a real glass has, and the composition may really crystallise or unmix.", "cell": "Number 5 of 6. One cell's values scatter about the glass's.", "atoms_in_the_cell": {"S": 81, "Sb": 22}, "structure": {"method": "A learned potential's quench, last relaxed in r²SCAN+rVV10 by our DFT code.", "cubic_cell_side_angstrom": 14.056, "positions_angstrom": {"S": [[2.0, 13.88, 12.83], [4.04, 2.54, 13.81], [7.14, 6.54, 8.85], [10.92, 2.99, 13.74], [8.5, 11.22, 13.52], [12.39, 2.19, 10.3], [1.18, 10.51, 0.92], [9.6, 0.55, 11.9], [13.24, 11.08, 10.04], [9.19, 4.18, 11.19], [4.58, 7.85, 4.62], [1.33, 8.1, 10.26], [9.71, 7.63, 5.2], [4.0, 12.67, 9.94], [1.9, 5.07, 0.36], [6.82, 8.37, 1.41], [8.85, 12.89, 5.13], [0.3, 10.88, 6.97], [4.24, 10.37, 7.17], [9.8, 6.6, 6.94], [3.2, 3.7, 10.76], [6.8, 0.31, 14.04], [9.3, 11.24, 10.36], [12.81, 9.63, 13.09], [5.12, 11.19, 0.25], [3.63, 6.09, 0.99], [7.85, 7.33, 4.35], [8.29, 7.97, 12.02], [5.99, 10.16, 10.64], [8.73, 7.73, 8.35], [13.58, 7.02, 7.57], [3.64, 1.83, 10.0], [12.68, 5.69, 13.14], [4.6, 8.02, 12.43], [7.28, 12.26, 7.92], [1.31, 7.71, 3.37], [12.66, 0.24, 0.25], [10.66, 3.64, 5.41], [4.49, 3.58, 3.05], [4.01, 10.83, 10.86], [11.49, 11.04, 5.54], [4.8, 4.91, 10.42], [9.45, 4.18, 9.17], [9.31, 6.32, 0.58], [9.84, 7.78, 13.25], [7.32, 3.26, 6.33], [5.71, 6.74, 7.39], [6.81, 0.82, 3.59], [3.81, 0.1, 2.28], [0.51, 10.8, 13.08], [13.54, 8.07, 9.3], [1.31, 2.32, 4.36], [12.84, 2.28, 14.05], [9.96, 11.42, 4.19], [6.05, 4.81, 12.07], [9.94, 0.56, 5.31], [13.53, 8.48, 3.96], [3.5, 7.94, 0.08], [1.44, 6.52, 11.55], [12.68, 5.2, 8.19], [2.59, 11.06, 4.2], [11.52, 13.97, 1.95], [9.61, 0.3, 1.2], [13.0, 0.29, 7.21], [3.87, 3.95, 6.48], [13.76, 11.53, 1.97], [6.3, 10.88, 3.98], [12.23, 3.27, 4.16], [8.02, 4.29, 2.68], [0.82, 11.41, 8.89], [7.52, 3.39, 0.97], [7.39, 3.29, 11.66], [1.15, 3.03, 8.21], [13.57, 3.7, 7.18], [12.21, 12.91, 10.13], [12.17, 8.17, 2.47], [2.39, 5.33, 6.15], [8.97, 0.73, 9.97], [13.13, 5.14, 3.93], [2.5, 13.76, 6.78], [10.59, 10.27, 7.21]], "Sb": [[0.49, 7.09, 13.82], [0.44, 13.09, 5.72], [7.74, 12.59, 1.37], [5.63, 1.79, 1.62], [1.56, 4.81, 3.77], [2.61, 9.04, 5.68], [6.48, 9.02, 5.75], [4.88, 9.66, 2.28], [4.23, 0.33, 11.93], [7.04, 12.47, 10.31], [6.58, 9.45, 13.3], [4.28, 12.23, 5.58], [11.4, 5.01, 1.05], [8.54, 2.45, 4.36], [5.91, 5.07, 5.34], [11.76, 10.33, 1.22], [9.84, 12.46, 8.17], [0.24, 0.97, 9.23], [3.64, 1.89, 4.69], [10.72, 2.13, 8.57], [2.18, 1.27, 0.76], [10.71, 12.41, 12.14]]}}, "density": {"method": "The volume that VASP's r²SCAN+rVV10 gave after the learned potential's quench.", "known_error": "It was about 4% under the measured density in 32 chalcogenide glasses and films.", "g_per_cm3": 3.15}, "thermal_conductivity": {"method": "Calculated by the harmonic theory of Allen and Feldman, in r²SCAN+rVV10 without spin, by our plane-wave PAW DFT code. That relaxed the cell's atoms again at its volume, to 0.003 eV/Å, and found its force constants by perturbation theory, at 300 eV and Γ. They were interpolated to 4×4×4 wavevectors, with the long-ranged forces of the Born charges. A mode's diffusivity sums its couplings to the others by the heat flux, and we gave that sum's delta function a Gaussian's standard deviation of 0.53 meV, which is four spacings of the lower half of the modes. The modes have Bose–Einstein statistics, and the structure is frozen at every temperature. Anharmonicity, the long free paths of sound waves, any electrons' heat and a film's interfaces are left out.", "known_error": "It usually reads low, and it failed its check on changes. For about 35 chalcogenide glasses and films at room temperature, it gave a median of about 0.75 of the measured value, and 0.6 to 1.15 for eight in ten. Most bulk selenides read about 0.7, as did Ge₂Sb₂Te₅, the best-measured film, while one laboratory's films and two Te-rich glasses mostly read high. It followed the changes among bulk Ge–Ga–Se glasses, but among like tellurides it did worse than assuming none. Other temperatures are unchecked, and many such glasses soften or crystallise below 600 K.", "at_300_k_w_per_m_k": 0.173, "along_x_y_and_z_at_300_k_w_per_m_k": [0.19, 0.189, 0.141], "by_temperature_w_per_m_k": {"100 K": 0.148, "150 K": 0.162, "200 K": 0.168, "250 K": 0.171, "300 K": 0.173, "400 K": 0.175, "500 K": 0.176, "600 K": 0.177}}, "run_times": ["r²SCAN+rVV10 relaxation, perturbation theory with a field and Allen–Feldman sums in our DFT code (103 atoms): 598 s on 16 vCPUs (AMD EPYC)."]}